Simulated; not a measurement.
{"formula": "ZrPdAu4", "space_group": "C2/m", "property": "electric field gradients and quadrupole couplings", "method": {"name": "r²SCAN", "program": "our DFT code", "known_error": "These runs use's own PAW data, which differ from the ground state's."}, "notes": ["The gradients are for atoms at rest. Vzz is the tensor's principal value of largest size. A coupling is the size of eQVzz/h, for the isotope's tabulated quadrupole moment Q (Stone, IAEA, INDC(NDS)-0833, 2021). A site's number counts its element's sites in the structure's order.", "Spin–orbit coupling is left out, which can move the gradients at and beside Au. In our tests it moved some heavy elements' by next to nothing, and Bi's in Bi₂Se₃ by over half."], "caution": "Some of these results are doubtful; see the notes after them.", "values": {"sites": {"Zr": {"Vzz_1e21_V_per_m2": 5.97, "asymmetry": 0.05, "isotope": "91Zr", "quadrupole_coupling_size_MHz": 25.4, "highest_NQR_line_MHz": 7.62}, "Pd": {"Vzz_1e21_V_per_m2": 16.0, "asymmetry": 0.14, "isotope": "105Pd", "quadrupole_coupling_size_MHz": 256, "highest_NQR_line_MHz": 76.5}, "Au1": {"Vzz_1e21_V_per_m2": 5.9, "asymmetry": 0.74, "Vzz_axis": "along b (along its bonds to Au and Zr)", "isotope": "197Au", "quadrupole_coupling_size_MHz": 78.1, "highest_NQR_line_MHz": 42.5}, "Au2": {"Vzz_1e21_V_per_m2": 7.66, "asymmetry": 0.48, "Vzz_axis": "at 66° to its shortest bond (to Au)", "isotope": "197Au", "quadrupole_coupling_size_MHz": 101, "highest_NQR_line_MHz": 52.6}}}, "structure": {"cell": {"a": 5.09, "b": 8.756, "c": 5.087, "beta": 112.61}, "sites": [["Zr", "2a", 0, 0, 0], ["Pd", "2d", 0, 0.5, 0.5], ["Au", "4g", 0, 0.3348, 0], ["Au", "4h", 0, 0.1639, 0.5]], "relaxed_in": "r²SCAN", "starting_structure": "a calculated one from the Alexandria database"}, "ground_state": {"method": "r²SCAN", "program": "our DFT code", "energy_above_hull_meV_per_atom": 48, "magnetic_order": "none"}, "notes_on_the_results": {"notes": ["By Löwdin's projections in our DFT code, Au1's d orbitals hold 9.63 electrons, and dxy + dx²−y² − (dxz + dyz)/2 − dz² is +0.02, with z along the axis of Vzz; Au2's d orbitals hold 9.68 electrons, and dxy + dx²−y² − (dxz + dyz)/2 − dz² is +0.05, with z along the axis of Vzz. These counts move charge from anions to cations, so they compare only between sites with like neighbours, and to about 0.03 electron. A positive imbalance makes Vzz more positive, but uneven p orbitals, which aren't counted, often outweigh it.", "The gradient at Pd is what is left of large parts that cancel. In our repeats of gradients over 0.3 × 10²¹ V/m² that passed our other checks, our DFT code's and VASP's sizes differed by over a quarter at 3 of 36 sites of Pd.", "The gradient at Au1 and Au2 is less sure than the known error says. Those of linear gold(I) were 11 to 38% too small, and those of square-planar gold(III) up to 1.9 mm/s off, most of all where the measured one is near zero.", "At Zr and Pd, a coarser mesh of k-points may change the gradient by up to a quarter, or by 0.04 × 10²¹ V/m² where it is small."]}, "run_times": {"this_property": ["Our DFT code, r²SCAN single point with electric field gradients (6 atoms, 16×16×16 k-mesh): 66 s on 16 vCPUs (Intel Xeon).", "Our DFT code, r²SCAN single point with electric field gradients on a coarser k-mesh as a check (6 atoms, 2,028 k-points): 2.1 min on 4 vCPUs (Intel Xeon).", "Our DFT code, r²SCAN single point (6 atoms, 900 k-points): 39 s on 4 vCPUs (AMD EPYC).", "Together these used 29 vCPU-minutes."]}}